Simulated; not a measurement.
{"formula": "MgRhPtSn", "space_group": "I-4m2", "property": "optical response and colour of a metal", "method": {"name": "r²SCAN", "program": "dft", "known_error": "In our tests on 21 metals, its reflectance near 633 nm missed the measured one by 4 percentage points in the median, but by 19 to 28 in copper, TiN and AuAl₂, and in an earlier test by 38 in VN."}, "notes": ["The spectrum is that of independent particles, without local fields or spin–orbit coupling. The free electrons' damping isn't calculated, but taken as 0.1 eV. The transitions between bands are smeared by 0.1 eV, and their lifetimes, which would smooth peaks and dips, are left out.", "A reflectance is a flat surface's at normal incidence, and the colour is that of its mirror reflection in daylight. They and ε are means over polarisations. The film is free-standing and has that mean ε, and the sunlight is AM1.5G. The sphere is far smaller than the wavelength, and a value for a range is a mean over photon energy. The dip is the lowest clear local minimum from 390 to 750 nm, and its place is only rough.", "The lowest plasmon is taken as the first energy at which ε₁ rises through zero with an ε₂ under 2, or under 5 if that zero is sharp. The strongest peak of energy loss can lie far higher. Over 8 eV ε₁ often grazes zero, so the plasmon can be many eV wide, and another zero could have counted. Its energy hasn't been tested against measurement."], "structure": {"cell": {"a": 4.223, "c": 7.225}, "sites": [["Mg", "2a", 0, 0, 0], ["Rh", "2c", 0, 0.5, 0.25], ["Pt", "2d", 0, 0.5, 0.75], ["Sn", "2b", 0, 0, 0.5]], "relaxed_in": "r²SCAN", "starting_structure": "a calculated one from the Alexandria database"}, "values": {"unscreened_plasma_energy_of_free_electrons_eV": 6.18, "least_unscreened_plasma_energy_over_polarisations_eV": 4.66, "polarisation_of_plasmon_and_onset": "along c", "lowest_plasmon_eV": 16.79, "interband_onset_eV": null, "reflectance_percent": {"450 nm": 45, "550 nm": 45, "633 nm": 49, "650 nm": 51}, "permittivity_at_633_nm": {"ε1": -0.5, "ε2": 12}, "dip_in_reflectance": {"wavelength_nm": 500, "reflectance_percent": 43}, "interband_ε2": {"0.5 eV": 18, "0.75 eV": 28, "1 eV": 18, "1.25 eV": 14, "1.5 eV": 12, "2 eV": 11, "3 eV": 13, "5 eV": 8.0}, "plasmonic_quality_−ε1/ε2_at_633_nm": 0.04, "colour_CIELAB": {"L*": 73, "a*": 4, "b*": 1, "C*": 4}, "sunlight_absorbed_by_an_opaque_piece_percent": 42, "daylight_through_a_10_nm_film_percent": 35, "width_of_hyperbolic_range_eV": 0.0, "absorption_of_a_small_sphere_in_water_um2_per_um3": {"400 to 700 nm": 17, "700 to 1350 nm": 6.6}, "mean_interband_ε2_from_800_to_2500_nm": 18}, "ground_state": {"method": "r²SCAN", "program": "dft", "energy_above_hull_meV_per_atom": 59, "magnetic_order": "none"}, "notes_on_the_results": {"notes": ["The free electrons' plasma energy is 6.18 eV (4.7 across c and 8.4 along c). The plasmon is given for light polarised along c, where the crystal conducts best. That polarisation's ε₁ first rises through zero at 2.46 eV, but with an ε₂ of 11 that is too damped to count as a plasmon. The lowest zero that is sharp, or has little loss, is the plasmon at 16.79 eV.", "Up to 8 eV, the mean ε₂ of the transitions between bands has a local peak of 28 at 0.7 eV. For light polarised along c, the ε₂ of the transitions between bands is already over 1 at 0.3 eV, the lowest energy that is looked at, so no onset is given. A clear window, in which it stays under 1 just above the plasmon, is looked for only where the plasmon lies under 5 eV.", "At 633 nm, by axis, ε is 3.3 + 13i across c and −8.2 + 10i along c. Depending on the polarisation, it reflects 42% across c and 64% along c, a contrast of 22 points.", "The absorption of a small sphere of it in water has no strong, clear peak between 0.5 and 5 eV, but rises to 51 μm² per μm³ by 5 eV. The sphere's plasmon needs ε₁ near −3.5 and a small ε₂.", "From 1.52 eV to 2.45 eV, ε₁ is negative for one polarisation and positive for another, and that is the widest of several such stretches. But to count as hyperbolic it has to be larger in size than ε₂ in both, and no such range is 0.05 eV wide. Within that stretch it comes nearest at 2.12 eV, where ε is 4.3 + 13i across c and −5.5 + 9.6i along c."]}, "run_times": {"this_property": ["r²SCAN single point with independent-particle optics (4 atoms, 10×10×10 k-mesh, 62 bands, k·p interpolation between the k-points): 42 s on 4 vCPUs (AMD EPYC)."]}}